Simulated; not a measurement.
{"layers_of": "CO", "formula": "CO", "series": "Only the coverage changes.", "face": "θ-CuAl₂(101)", "about": "Part of a network of reactions for the thermal atomic layer deposition of CuAl2 on itself. The slab was cut from the crystal at rev-vdW-DF2's lattice (a = 6.044, c = 4.870 Å), and is 6.3 Å thick, with its lowest 42% of atoms held and Al and Cu outermost. In rev-vdW-DF2 its surface energy is 20% above that of the lowest face that was tried, (001), at chemical potentials midway between those of the film's equilibria with its two neighbouring solids. In rev-vdW-DF2's tests of this slab with Cl, CO and an adatom, a finer k-mesh than the energies' moved an energy of adsorption by up to 0.03 eV (2.5%), a wider cell (where the site was the same) by 0.01 eV (1.1%), and more held layers by 0.11 eV (10.4%), where the percentages are of those energies' mean size. By rev-vdW-DF2's static energies this ending would take up more Al even at the film's Al-poor limit, so a lone fragment here binds to a face that would probably be partly covered. The film is taken to be this form of the crystal, though it may grow in another, or be amorphous.", "method": "Plane-wave PAW DFT in our DFT code. rev-vdW-DF2 made the structures and vibrations, from starts that learned potentials proposed, and r²SCAN+rVV10, optB88-vdW and RPBE are single points on those structures. optB88-vdW is close kin to rev-vdW-DF2, so their agreement shows little. RPBE has no dispersion, so it binds large fragments too weakly, to the slab and to each other. A star marks what is adsorbed. Energies are electronic, with no zero-point energy unless they say so. PET-MAD ran with D3 dispersion. The slab is Al48Cu24, with its lowest 30 atoms held, in a cell of 1.41 nm² by 25 Å, with a dipole correction. Its k-mesh is 2×2 shifted for structures and 3×3 shifted for energies, which are extrapolated from a Gaussian smearing of 0.2 eV. Each energy had a search for lower electronic states. rev-vdW-DF2's also tested for a magnet, and the other methods have spin only where it found one. Each layer is the lowest that was found with every copy whole and touching the slab, and with no atom of the slab over about 1.8 Å from its site. It has to repeat with the cell, so an order that doesn't fit is missed. Copies may not come within bonding distance, of about 1.25 single bonds, except by metal, Si or B atoms, or as bare P. Nothing here tests a layer against breaking up, or against a compound of the film.", "known_errors": ["Against 9 binding energies of H, O and small molecules on Ru, Rh and Ir, derived from measurements, the mean absolute error was 0.33 eV (29% of the mean size) in rev-vdW-DF2, 0.49 (43%) in r²SCAN+rVV10, 0.33 (29%) in optB88-vdW and 0.29 (25%) in RPBE. In rev-vdW-DF2, all of them were too strong. RPBE's error is mostly that of NH₃ and two alkanes, which it binds too weakly or not at all. In rev-vdW-DF2, 7 differences between them of over 0.2 eV (0.61 on average) were 25% off, and 100% had the right sign. So rev-vdW-DF2 missed our pass mark (0.2 eV and 25%, with differences under 50% off and 85% right in sign). Trends between faces are barely tested. No measured case had a halogen, a precursor or a large ligand, or was on Mo or a compound.", "Against the 7 densest layers seen in vacuum on Ru and Rh, the mean absolute error was 0.10 of a layer (17% of the mean size) in rev-vdW-DF2, 0.14 (23%) in r²SCAN+rVV10, 0.10 (17%) in optB88-vdW and 0.08 (14%) in RPBE. Ours end where one more molecule binds by under 30 kT, partly at assumed temperatures, and Cl's and Br's were 56% and 31% too dense in rev-vdW-DF2, though slow sticking may limit the measured ones. Against 2 measured falls of binding with coverage on Ru, the mean absolute error was 0.18 eV (41% of the mean size) in rev-vdW-DF2, 0.15 (34%) in r²SCAN+rVV10, 0.18 (40%) in optB88-vdW and 0.07 (16%) in RPBE. So rev-vdW-DF2 met our pass mark (20% in the layers, and 0.2 eV and 50% in the falls). No measured case was of a large ligand, or on Mo or a compound.", "For 42 random fragments and faces, a search twice as long from another seed differed by 0.010 eV a copy on average over 216 counts (4% of their mean change with coverage), and 0.24 at worst, where no atom of the slab had moved by over 0.8 Å. Where one had, it was 0.037 eV a copy on average over 69 counts (11% of their mean change with coverage), and 0.23 at worst.", "In 54 random cases with no spin in the narrower cells, VASP's r²SCAN+rVV10 gave the changes in a copy's mean energy with coverage within 0.011 eV of this program's on average (2.4% of their mean size), and 0.05 eV at worst."], "search": "At each count the learned potential PET-MAD began 80 to 144 relaxations, of ordered and random arrangements and of changes to the lowest. Another learned potential also ranked the lowest, with short anneals. DFT relaxed up to 5 of each count, and a lower one may exist.", "reaction": "CO(g) → CO*", "how_to_read": "A further copy's energy is the mean for those added since the row before. Structures have z from the clean slab's highest atom. Only the last listed copy vibrates, with everything else still, and it needn't be a typical one.", "clean_face_in_rev-vdW-DF2": {"sides_Å": [[12.09, 0.0], [-3.02, 11.64]], "repeats_of_its_smallest_cell": 6, "work_function_eV": 4.6, "highest_atoms_Å": "Cu -0.02 5.92 -2.20; Cu 6.03 5.92 -2.20; Cu 3.01 2.04 -2.20; Cu 9.05 2.04 -2.20; Cu 9.05 9.81 -2.20; Cu 3.01 9.81 -2.20; Al 10.03 4.37 -1.84; Al 3.99 4.37 -1.84; Al 0.96 0.49 -1.84; Al 7.01 0.49 -1.84; Al 7.01 8.26 -1.84; Al 0.96 8.26 -1.84; Al 2.02 5.88 -0.70; Al 8.06 5.88 -0.70; Al 5.04 2.00 -0.70; Al 11.09 1.99 -0.70; Al -1.00 9.76 -0.70; Al 5.04 9.76 -0.70; Cu 0.02 4.31 -0.32; Cu 6.06 4.31 -0.31; Cu 3.04 0.43 -0.31; Cu 9.08 0.42 -0.32; Cu 9.08 8.19 -0.32; Cu 3.04 8.19 -0.32; Al 4.68 6.40 0.00; Al -1.36 6.40 0.00; Al 7.71 2.52 0.00; Al 1.66 2.52 0.00; Al 1.66 10.29 0.00; Al 7.71 10.28 0.00"}, "layers": [{"copies": 1, "per_nm²": 0.7, "each_further_copy_eV": {"rev-vdW-DF2": -0.7, "r²SCAN+rVV10": -0.74, "optB88-vdW": -0.67, "RPBE": -0.06, "range": "0.68 eV, 125% of their mean size (0.07 eV without RPBE)", "signs": "agree"}, "in_rev-vdW-DF2": {"copies_by_their_bonds": {"C to 3 Al and 1 Cu; O to 1 Al": 1}, "bonds_to_the_slab_Å": {"C–Al": "2.04 to 2.37", "C–Cu": "2.21", "O–Al": "1.88"}, "mean_bader_charge_e": -2.18, "work_function_eV": 4.62, "largest_move_of_a_slab_atom_Å": 0.42, "the_last_copy's_wavenumbers_cm-1": "158 255 287 381 454 1116", "structure_Å": "C 0.83 0.78 0.15; O 0.22 -0.03 0.99"}}, {"copies": 6, "per_nm²": 4.3, "each_further_copy_eV": {"rev-vdW-DF2": -0.92, "r²SCAN+rVV10": -1.07, "optB88-vdW": -0.92, "RPBE": -0.34, "range": "0.73 eV, 90% of their mean size (0.15 eV without RPBE)", "signs": "agree"}, "mean_of_all_copies_eV": {"rev-vdW-DF2": -0.89, "r²SCAN+rVV10": -1.01, "optB88-vdW": -0.88, "RPBE": -0.29}, "in_rev-vdW-DF2": {"copies_by_their_bonds": {"C to 3 Al and 1 Cu; O to 1 Al": 2, "C to 1 Cu": 2, "C to 4 Al and 1 Cu; O to 2 Al": 1, "C to 3 Al; O to 1 Al": 1}, "bonds_to_the_slab_Å": {"C–Al": "2.00 to 2.52", "C–Cu": "1.84 to 2.37", "O–Al": "1.83 to 1.94"}, "to_the_nearest_other_copy_Å": "3.10 to 3.67", "mean_bader_charge_e": -1.71, "work_function_eV": 4.72, "largest_move_of_a_slab_atom_Å": 0.79, "the_last_copy_is_bonded": "C to 3 Al; O to 1 Al", "the_last_copy's_wavenumbers_cm-1": "197 270 357 453 502 1021", "structure_Å": "C 3.85 4.69 0.03; O 3.41 3.50 0.80; C 0.72 0.83 0.09; O 0.07 -0.05 0.90; C 9.01 0.50 1.54; O 8.91 0.40 2.69; C 2.85 8.55 1.53; O 2.79 8.60 2.69; C 6.74 8.67 0.10; O 6.16 7.75 0.92; C 6.12 1.10 0.20; O 6.02 -0.06 0.89"}}, {"copies": 12, "per_nm²": 8.5, "mean_of_all_copies_eV": {"rev-vdW-DF2": -0.81, "r²SCAN+rVV10": -0.92, "optB88-vdW": -0.83, "RPBE": -0.22}, "in_rev-vdW-DF2": {"copies_by_their_bonds": {"C to 1 Cu": 2, "C to 1 Al and 1 Cu": 2, "C to 3 Al and 1 Cu; O to 1 Al": 2, "C to 1 Al": 2, "C to 3 Al; O to 1 Al": 1, "C to 3 Al and 1 Cu; O to 2 Al": 1, "C to 2 Al and 2 Cu; O to 2 Al": 1, "C to 3 Al; O to 2 Al": 1}, "bonds_to_the_slab_Å": {"C–Al": "1.97 to 2.24", "C–Cu": "1.85 to 2.22", "O–Al": "1.80 to 1.98"}, "to_the_nearest_other_copy_Å": "2.81 to 3.15", "mean_bader_charge_e": -1.47, "work_function_eV": 4.83, "largest_move_of_a_slab_atom_Å": 0.88, "the_last_copy_is_bonded": "C to 3 Al and 1 Cu; O to 1 Al", "the_last_copy's_wavenumbers_cm-1": "221 284 368 417 494 967", "structure_Å": "C 5.94 4.36 1.51; O 5.83 4.26 2.65; C 8.12 1.10 1.27; O 7.63 0.67 2.25; C 3.12 5.07 0.21; O 2.93 3.88 0.90; C 0.94 0.71 0.00; O 0.50 -0.45 0.79; C 9.86 4.85 0.06; O 9.34 3.97 0.96; C 4.89 -0.37 -0.80; O 5.87 0.75 -0.64; C 0.17 8.79 0.10; O 0.15 7.42 0.77; C 0.60 11.46 1.93; O 0.24 12.06 2.86; C 0.26 4.37 1.61; O 0.28 4.34 2.76; C 7.28 10.22 2.40; O 6.69 10.07 3.37; C 3.13 9.06 1.49; O 3.72 8.89 2.50; C 6.67 8.50 0.07; O 6.02 7.57 0.82"}}, {"copies": 15, "per_nm²": 10.7, "mean_of_all_copies_eV": {"rev-vdW-DF2": -0.75, "r²SCAN+rVV10": -0.86, "optB88-vdW": -0.77, "RPBE": -0.18}, "in_rev-vdW-DF2": {"copies_by_their_bonds": {"C to 1 Al": 4, "C to 1 Cu": 3, "C to 1 Al and 1 Cu": 2, "C to 3 Al; O to 1 Al": 1, "C to 4 Al and 1 Cu; O to 1 Al": 1, "C to 4 Al and 1 Cu; O to 2 Al": 1, "C to 3 Al; O to 2 Al": 1, "C to 2 Al and 2 Cu; O to 2 Al": 1, "C to 3 Al and 1 Cu; O to 1 Al": 1}, "bonds_to_the_slab_Å": {"C–Al": "1.96 to 2.55", "C–Cu": "1.86 to 2.36", "O–Al": "1.77 to 2.17"}, "to_the_nearest_other_copy_Å": "2.64 to 3.12", "mean_bader_charge_e": -1.23, "work_function_eV": 4.83, "largest_move_of_a_slab_atom_Å": 0.82, "the_last_copy_is_bonded": "C to 1 Cu", "the_last_copy's_wavenumbers_cm-1": "53 86 277 293 339 1984", "structure_Å": "C -0.05 8.86 0.16; O -0.30 7.67 0.92; C 7.07 10.26 2.37; O 6.43 10.10 3.30; C 9.87 4.84 0.01; O 9.38 3.99 0.95; C 6.35 4.77 1.46; O 6.50 4.89 2.60; C 0.41 4.78 1.58; O 0.64 5.02 2.68; C 0.80 0.69 -0.05; O 0.31 -0.43 0.79; C 0.73 10.91 2.38; O 0.37 11.05 3.47; C 3.02 8.88 1.45; O 3.53 8.66 2.49; C 8.10 1.11 1.27; O 7.64 0.68 2.26; C 4.90 2.08 1.93; O 4.99 2.18 3.07; C 3.40 4.97 0.03; O 3.24 3.77 0.75; C 1.61 1.97 2.25; O 1.31 1.47 3.23; C 4.77 -0.25 -0.70; O 5.71 0.87 -0.55; C 6.54 8.62 0.04; O 5.96 7.66 0.81; C 8.99 7.74 1.58; O 8.95 7.40 2.68"}}, {"copies": 18, "per_nm²": 12.8, "mean_of_all_copies_eV": {"rev-vdW-DF2": -0.68, "r²SCAN+rVV10": -0.78, "optB88-vdW": -0.71, "RPBE": -0.1}, "in_rev-vdW-DF2": {"copies_by_their_bonds": {"C to 1 Al": 7, "C to 1 Cu": 3, "C to 1 Al and 1 Cu": 2, "C to 3 Al; O to 1 Al": 2, "C to 3 Al and 1 Cu; O to 2 Al": 1, "C to 4 Al and 1 Cu; O to 2 Al": 1, "C to 3 Al and 1 Cu; O to 1 Al": 1, "C to 2 Al and 2 Cu; O to 2 Al": 1}, "bonds_to_the_slab_Å": {"C–Al": "1.96 to 2.44", "C–Cu": "1.87 to 2.36", "O–Al": "1.79 to 2.02"}, "to_the_nearest_other_copy_Å": "2.50 to 3.00", "copies_under_a_slab_atom": 1, "mean_bader_charge_e": -1.08, "work_function_eV": 4.78, "largest_move_of_a_slab_atom_Å": 0.81, "the_last_copy_is_bonded": "C to 1 Al", "the_last_copy's_wavenumbers_cm-1": "91 100 241 302 329 1997", "structure_Å": "C 3.24 9.24 1.38; O 3.87 9.29 2.38; C 0.69 10.80 2.39; O 0.30 10.88 3.47; C 0.00 8.79 0.13; O -0.33 7.62 0.86; C 3.80 4.77 0.00; O 3.45 3.64 0.84; C 0.83 0.71 -0.03; O 0.38 -0.47 0.77; C 1.83 2.00 2.36; O 1.61 1.60 3.41; C 6.61 4.60 1.62; O 6.95 4.48 2.71; C 6.65 8.71 0.02; O 6.14 7.79 0.88; C 1.82 6.55 1.58; O 1.75 6.79 2.70; C 9.47 4.97 -0.01; O 9.20 3.93 0.84; C 7.17 10.39 2.35; O 6.59 10.34 3.33; C 10.91 1.95 1.74; O 10.65 1.89 2.86; C 4.66 6.40 2.51; O 4.51 6.29 3.62; C -0.19 4.61 1.52; O -0.31 4.68 2.67; C 9.08 7.81 1.51; O 9.00 7.53 2.62; C 8.05 1.10 1.23; O 7.70 0.75 2.30; C 4.74 -0.27 -0.73; O 5.71 0.84 -0.57; C 4.98 1.92 1.98; O 5.11 1.99 3.12"}}, {"copies": 21, "per_nm²": 14.9, "mean_of_all_copies_eV": {"rev-vdW-DF2": -0.57, "r²SCAN+rVV10": -0.66, "optB88-vdW": -0.6, "RPBE": 0.04}, "in_rev-vdW-DF2": {"copies_by_their_bonds": {"C to 1 Al": 10, "C to 1 Al and 1 Cu": 3, "C to 1 Cu": 2, "C to 2 Al and 2 Cu; O to 2 Al": 2, "C to 3 Al; O to 2 Al": 1, "C to 3 Al and 1 Cu; O to 2 Al": 1, "C to 3 Al and 1 Cu; O to 1 Al": 1, "C to 3 Al; O to 1 Al": 1}, "bonds_to_the_slab_Å": {"C–Al": "1.94 to 2.35", "C–Cu": "1.83 to 2.33", "O–Al": "1.79 to 2.01"}, "to_the_nearest_other_copy_Å": "2.26 to 3.01", "mean_bader_charge_e": -1.02, "work_function_eV": 4.76, "largest_move_of_a_slab_atom_Å": 1.1, "the_last_copy_is_bonded": "C to 2 Al and 2 Cu; O to 2 Al", "the_last_copy's_wavenumbers_cm-1": "289 400 417 549 582 815", "structure_Å": "C 7.97 7.87 1.38; O 7.52 7.60 2.42; C 3.30 9.15 1.27; O 4.09 8.99 2.14; C 7.16 10.44 2.10; O 6.64 10.42 3.12; C 6.45 4.89 1.29; O 6.94 4.82 2.39; C 4.63 6.52 2.57; O 4.76 6.44 3.69; C 4.87 12.11 1.13; O 4.19 11.79 2.04; C 3.34 4.83 -0.02; O 3.21 3.58 0.73; C 0.81 0.74 -0.12; O 0.35 -0.32 0.80; C 9.85 4.77 -0.03; O 9.39 3.87 0.92; C 1.70 6.68 1.75; O 1.78 7.00 2.86; C -1.58 9.41 2.36; O -1.70 9.21 3.48; C 10.22 6.17 2.40; O 9.78 5.91 3.41; C 4.72 -0.24 -0.73; O 5.65 0.89 -0.56; C 10.95 1.93 1.58; O 10.85 1.81 2.72; C 0.18 8.82 0.12; O -0.14 7.71 0.93; C 1.07 10.87 2.47; O 1.00 11.04 3.61; C 7.94 2.78 2.72; O 8.11 2.59 3.82; C 4.88 2.10 1.97; O 5.01 2.29 3.10; C 0.30 4.43 1.73; O 0.46 4.27 2.87; C 1.86 1.78 2.25; O 1.70 1.28 3.27; C 5.00 7.34 -0.84; O 5.88 8.52 -0.67"}}, {"copies": 22, "per_nm²": 15.6, "mean_of_all_copies_eV": {"rev-vdW-DF2": -0.5, "r²SCAN+rVV10": -0.59, "optB88-vdW": -0.53, "RPBE": 0.12}, "in_rev-vdW-DF2": {"copies_by_their_bonds": {"C to 1 Al": 8, "C to 1 Al and 1 Cu": 5, "C to 3 Al and 1 Cu; O to 1 Al": 2, "C to 2 Al and 2 Cu; O to 2 Al": 2, "C to 1 Cu": 2, "C to 3 Al; O to 1 Al": 1, "C to 3 Al; O to 2 Al": 1, "C to 2 Al and 1 Cu": 1}, "bonds_to_the_slab_Å": {"C–Al": "1.94 to 2.38", "C–Cu": "1.86 to 2.29", "O–Al": "1.79 to 1.99"}, "to_the_nearest_other_copy_Å": "2.18 to 2.86", "copies_under_a_slab_atom": 1, "mean_bader_charge_e": -0.99, "work_function_eV": 4.88, "largest_move_of_a_slab_atom_Å": 0.79, "the_last_copy_is_bonded": "C to 1 Al", "the_last_copy's_wavenumbers_cm-1": "66 145 168 296 338 2051", "structure_Å": "C 0.68 0.86 -0.01; O 0.09 0.01 0.90; C 1.85 10.47 2.62; O 2.18 10.45 3.73; C 5.02 1.93 1.94; O 5.17 2.10 3.07; C 0.60 8.61 0.03; O 0.05 7.65 0.84; C 4.86 -0.31 -0.76; O 5.73 0.87 -0.61; C 10.94 1.98 1.73; O 10.89 1.94 2.87; C 7.37 10.09 2.27; O 7.02 10.24 3.34; C 3.48 4.77 -0.07; O 3.28 3.53 0.68; C 8.21 0.47 1.38; O 7.86 0.17 2.46; C 0.15 4.71 1.71; O 0.33 4.79 2.86; C 3.73 9.40 1.17; O 4.41 9.00 2.10; C 10.13 6.40 2.35; O 9.62 6.15 3.34; C 2.07 6.74 1.29; O 2.24 6.87 2.44; C 7.82 7.21 0.90; O 7.31 7.56 1.92; C 6.43 4.74 1.32; O 6.82 4.68 2.46; C 9.80 4.83 -0.01; O 9.40 3.91 0.95; C 7.99 2.88 2.82; O 8.23 2.79 3.92; C 4.81 6.64 2.62; O 4.96 6.61 3.75; C 4.96 7.33 -0.79; O 5.85 8.52 -0.66; C 2.75 -0.03 1.79; O 2.21 -0.13 2.81; C -2.01 9.23 1.15; O -2.06 9.21 2.33; C 1.83 2.52 2.44; O 1.98 2.64 3.56"}}, {"copies": 24, "per_nm²": 17.1, "mean_of_all_copies_eV": {"rev-vdW-DF2": -0.41, "r²SCAN+rVV10": -0.48, "optB88-vdW": -0.45, "RPBE": 0.24}, "in_rev-vdW-DF2": {"copies_by_their_bonds": {"C to 1 Al": 11, "C to 1 Al and 1 Cu": 4, "C to 2 Al and 2 Cu; O to 2 Al": 2, "C to 2 Al and 1 Cu": 2, "C to 3 Al and 2 Cu; O to 3 Al": 1, "C to 3 Al; O to 2 Al": 1, "C to 3 Al and 2 Cu; O to 2 Al": 1, "C to 2 Al": 1, "C to 3 Al and 1 Cu; O to 2 Al": 1}, "bonds_to_the_slab_Å": {"C–Al": "1.96 to 2.54", "C–Cu": "1.84 to 2.29", "O–Al": "1.82 to 2.23"}, "to_the_nearest_other_copy_Å": "2.25 to 3.03", "copies_under_a_slab_atom": 2, "mean_bader_charge_e": -1.01, "work_function_eV": 5.21, "largest_move_of_a_slab_atom_Å": 1.01, "the_last_copy_is_bonded": "C to 3 Al and 1 Cu; O to 2 Al", "the_last_copy's_wavenumbers_cm-1": "307 326 427 512 599 819", "structure_Å": "C 1.98 10.52 2.70; O 2.23 10.42 3.81; C 3.68 1.05 1.22; O 4.21 0.95 2.31; C 6.74 2.16 2.70; O 6.62 1.81 3.78; C 2.09 3.54 -0.80; O 2.96 4.80 -0.77; C 1.80 8.13 1.23; O 1.12 8.09 2.21; C -1.00 9.92 2.00; O -0.90 10.30 3.08; C 8.95 0.84 1.77; O 9.07 0.26 2.79; C 0.59 0.95 -0.02; O 0.40 -0.32 0.69; C 8.09 3.47 -0.69; O 8.93 4.75 -0.57; C 4.12 3.88 1.69; O 4.54 3.65 2.76; C 4.93 9.24 2.12; O 4.95 9.50 3.24; C -1.29 7.28 -0.73; O -0.39 8.48 -0.54; C 6.45 5.31 1.18; O 6.84 4.88 2.25; C 4.64 7.21 -0.78; O 5.65 8.30 -0.53; C 1.79 2.57 2.69; O 2.01 2.52 3.80; C 8.93 3.68 2.39; O 9.28 3.82 3.48; C 2.41 5.65 1.71; O 2.12 5.63 2.84; C 11.07 1.90 1.67; O 11.47 1.68 2.73; C -1.23 7.19 2.74; O -1.30 7.22 3.88; C 4.72 6.86 2.40; O 4.81 6.63 3.52; C -0.49 4.74 1.49; O -0.15 4.40 2.59; C 7.90 10.15 2.53; O 8.25 10.08 3.60; C 8.56 7.25 1.44; O 7.88 7.49 2.41; C 6.93 0.74 -0.10; O 6.59 -0.41 0.77"}}], "denser_layers": "With 27 copies DFT's relaxations left no such layer: two copies came within bonding distance (5 starts); a copy rose out of contact with the slab (1 start); a copy broke up (1 start). Beyond 21 in the cell further copies are unbound against CO(g) in every method, so those rows are forced packings. A real layer may saturate well before that, or take up more by rebuilding the face further.", "lower_structures": ["In rev-vdW-DF2, with 21 in the cell, a start in which a copy rose out of contact with the slab ended 0.42 eV a cell lower, so that layer is at best metastable.", "In rev-vdW-DF2, with 22 in the cell, a start in which two copies came within bonding distance ended 1.17 eV a cell lower, so that layer is at best metastable.", "In rev-vdW-DF2, with 24 in the cell, a start in which two copies came within bonding distance ended 4.56 eV a cell lower, so that layer is at best metastable."], "whether_the_methods_agree_on_further_copies": {"margin_eV": 0.05, "on_each_member's_sign": {"agree": 2, "disagree": 0}, "on_each_pair's_order": {"agree": 1, "disagree": 0}}, "doubts": ["Some of these results are doubtful; see the notes after them."], "notes_on_the_results": {"doubts": ["With 12, 15, 18, 21, 24 in the cell, atoms of the slab move by up to 1.1 Å, which the listed structures don't show. So those energies include a lifting of atoms or a rebuilding of the face, which wasn't searched for itself. They can lie several eV a cell above the lowest, so no further copy's energy is listed between such a row and the next."]}, "run_times": ["a search for a fragment's layers with the learned potential PET-MAD (138 atoms): 13,856 s on 16 vCPUs (Intel Xeon).", "anneals by molecular dynamics, and relaxations with a learned potential, and not DFT, 10 runs (74 to 132 atoms): 80 to 218 s each on one shared H100.", "relaxations with a learned potential, and not DFT, 10 runs (74 to 132 atoms): 2 to 12 s each on one shared H100.", "rev-vdW-DF2 relaxation of a slab in our DFT code, 45 runs (72 to 132 atoms): 37 to 2,830 s each on 16 vCPUs (AMD EPYC, Intel Xeon).", "rev-vdW-DF2 single point on a slab in our DFT code, with a search for lower electronic states, 10 runs (72 to 120 atoms): 18 to 624 s each on 16 vCPUs (AMD EPYC, Intel Xeon).", "r²SCAN+rVV10 single point on a slab in our DFT code, with a search for lower electronic states, 9 runs (72 to 120 atoms): 188 to 544 s each on 16 vCPUs (AMD EPYC, Intel Xeon).", "optB88-vdW single point on a slab in our DFT code, with a search for lower electronic states, 9 runs (72 to 120 atoms): 32 to 202 s each on 16 vCPUs (Intel Xeon).", "RPBE single point on a slab in our DFT code, with a search for lower electronic states, 9 runs (72 to 120 atoms): 27 to 142 s each on 16 vCPUs (AMD EPYC, Intel Xeon).", "rev-vdW-DF2 force constants of an adsorbate by finite differences in our DFT code, 8 runs (74 to 120 atoms): 169 to 419 s each on 16 vCPUs (AMD EPYC, Intel Xeon)."]}